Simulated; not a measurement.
{"formula": "Cs2LiPuI5", "space_group": "Cmc2_1", "property": "magnetic ground state among collinear orders", "method": {"name": "r²SCAN+U (U = 1 eV on Pu)", "program": "dft", "known_error": "Our tests don't give its error for the magnetic order of a compound of Np or Pu, and it can choose the wrong order, or give one to a crystal that really has none."}, "notes": ["The moments are spins alone, and a site's is that within a sphere whose radius is about 0.4 of its atom's shortest bond.", "The values with spin–orbit coupling rest on a further run, with no atom moved and the spins started along c. All the others leave it out. A small change in an actinide's spin doesn't show that the coupling matters little.", "In our tests, r²SCAN+U put plutonium's dihalides, Pu₂Cl₅ and Pu₂Br₅ 40 to 110 meV per atom below mixtures of the metal and the trihalide. That is doubtful, since a study of the phase diagram of Pu and PuCl₃ found no lower chloride (Los Alamos report LADC-5728).", "The moments on plutonium are the spins alone, without the orbital moment, which opposes the spin and is usually as large or larger. The real moments on plutonium, and their order, may be quite different, or they may vanish. With five 5f electrons plutonium's real moment is about 1 μB at most, and with six it is zero, so a larger spin here doesn't mean a larger real moment.", "The ground state's two gaps alone don't show whether spin–orbit coupling has inverted the bands.", "With spin–orbit coupling a gap in r²SCAN+U is usually too narrow, unless the bands are inverted, so it needn't be nearer the real one than the gap without."], "caution": "Some of these results are doubtful; see the notes after them.", "values": {"magnetic_order": "ferromagnetic", "kind_of_order_is_decided_in_this_method": false, "net_moment_μB_per_formula_unit": 6.0, "magnetisation_T": 0.17, "site_moments_μB": {"Pu": 5.67}, "with_spin_orbit": {"sizes_of_spin_moments_μB": {"Pu": 5.5}, "net_spin_moment_μB_per_formula_unit": 5.86}, "without_it_on_the_same_k_points": {"sizes_of_spin_moments_μB": {"Pu": 5.67}, "net_spin_moment_μB_per_formula_unit": 6.0}, "list_of_orders": [{"order": "parallel spins", "energy_meV_per_magnetic_atom": 0}, {"order": "spins opposed in none of the Pu–Pu pairs at 4.89 Å, none at 8.36 Å and all at 11.35 Å", "energy_meV_per_magnetic_atom": 0.1}, {"order": "spins opposed in none of the Pu–Pu pairs at 4.89 Å, half at 8.36 Å and none at 11.35 Å", "energy_meV_per_magnetic_atom": 0.1}, {"order": "spins opposed in none of the Pu–Pu pairs at 4.89 Å, half at 8.36 Å and all at 11.35 Å", "energy_meV_per_magnetic_atom": 0.2}, {"order": "spins opposed in all of the Pu–Pu pairs at 4.89 Å, half at 8.36 Å and half at 11.35 Å", "energy_meV_per_magnetic_atom": 12.0}]}, "structure": {"cell": {"a": 4.892, "b": 22.168, "c": 15.483}, "sites": [["Cs", "4a", 0, 0.1096, 0], ["Cs", "4a", 0, 0.1266, 0.3723], ["Li", "4a", 0, 0.4382, 0.246], ["Pu", "4a", 0, 0.2047, 0.6689], ["I", "4a", 0, 0.0577, 0.6535], ["I", "4a", 0, 0.2871, 0.0284], ["I", "4a", 0, 0.3116, 0.3106], ["I", "4a", 0, 0.3488, 0.6834], ["I", "4a", 0, 0.4987, 0.3968]], "relaxed_in": "r²SCAN+U (U = 1 eV on Pu)", "starting_structure": "a calculated one from the Alexandria database"}, "ground_state": {"method": "r²SCAN+U", "program": "dft", "energy_above_hull_meV_per_atom": 0}, "notes_on_the_results": {"notes": ["By their coarse meshes of k-points, the list's energies can be several meV off.", "The magnetic order is undecided, since the lowest states are too close to rank with confidence. One of them has opposed spins and no net moment, and the values are for another.", "This is the lowest state found from eight collinear starts. The list's distances and energies, per Pu, are from rougher runs with fewer k-points, on the structure relaxed from parallel spins. The gap depends on the order: in r²SCAN+U and on the same k-points, another state, with opposed spins and no net moment, has a gap that is 0.11 eV wider. The list leaves out further states, from +0.3 up.", "The electrons with a U may settle in several states, and this is the lowest that a search found in this cell."]}}